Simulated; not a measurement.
{"formula": "Au8In2Sn", "space_group": "Immm", "property": "orbital make-up of the electronic states", "method": {"name": "r²SCAN, with Löwdin's projections of the states", "program": "our DFT code", "known_error": "In our tests on 61 crystals, our DFT code and VASP agreed within 0.05 eV on a centre and 1 point on a share nine times in ten, but another choice of orbitals often changes a share by 10 to 60% of itself, and typically moves a centre by 0.1 eV, or by 0.3 for an early metal's d and 0.7 for a metal's p."}, "notes": ["Our DFT code projects the states on free atoms' orbitals, made orthogonal by Löwdin's method, and our own script averages over energy, so counts and shares are approximate.", "A shell's centre is the mean energy of the middle 80% of its filled states, over all its element's atoms, and its marks are the means around their 10% and 90% points. Its count includes its share of the bonds, so a formally empty shell has one too.", "Energies are from the Fermi level, and states are counted down to −12 eV, or −17 for In 5s, In 5p, Sn 5s and Sn 5p. A shell may have gaps between its marks, so its centre is a mean and needn't be a level. Weight in a distant band can pull a mark far out, and the centre too.", "Densities of states are of both spins, and are converged to about 5%, except beside narrow peaks and in dips. Those at the Fermi level are averaged over about 0.1 eV, so beside a steep edge they take in its tail.", "The rest of the states lies in shells that aren't named, such as most elements' outer s, or in no orbital, as between the atoms. Most metals' empty p shells aren't projected on, so their neighbours' counts and shares take in part of that weight.", "These states are calculated without spin–orbit coupling, which would split Au 5d, In 5p and Sn 5p."], "structure": {"cell": {"a": 4.083, "b": 8.842, "c": 11.917}, "sites": [["Au", "4g", 0, 0.2499, 0], ["Au", "4i", 0, 0, 0.174], ["Au", "8l", 0, 0.2367, 0.335], ["In", "4j", 0.5, 0, 0.3544], ["Sn", "2b", 0, 0.5, 0.5]], "relaxed_in": "r²SCAN", "starting_structure": "a calculated one from the Alexandria database"}, "values": {"filled_shells": {"Au 5d": {"electrons_per_atom": 9.7, "centre_eV": -4.7, "lower_mark_eV": -6.4, "upper_mark_eV": -3.0}, "In 5s": {"electrons_per_atom": 1.3, "centre_eV": -5.93, "lower_mark_eV": -8.6, "upper_mark_eV": -1.1}, "In 5p": {"electrons_per_atom": 2.2, "centre_eV": -4.02, "lower_mark_eV": -7.4, "upper_mark_eV": -0.7}, "Sn 5s": {"electrons_per_atom": 1.7, "centre_eV": -7.46, "lower_mark_eV": -10.3, "upper_mark_eV": -1.5}, "Sn 5p": {"electrons_per_atom": 2.9, "centre_eV": -4.11, "lower_mark_eV": -7.4, "upper_mark_eV": -0.5}}, "states_at_the_fermi_level_per_eV_per_atom": 0.28, "mean_states_per_eV_per_atom_in_ranges_from_the_fermi_level": {"−1.5 to 0 eV": 0.31, "−0.3 to 0 eV": 0.3, "0 to 0.3 eV": 0.26, "0 to 1.5 eV": 0.31}, "shares_at_the_fermi_level_percent": {"Au 5d": 22, "In 5p": 20, "Sn 5p": 16, "In 5s": 8, "Sn 5s": 3, "the rest": 31}, "states_at_the_fermi_level_per_eV_per_atom_of_its_element": {"Au 5d": 0.088, "In 5s": 0.12, "In 5p": 0.32, "Sn 5s": 0.085, "Sn 5p": 0.5}}, "ground_state": {"method": "r²SCAN", "program": "our DFT code", "energy_above_hull_meV_per_atom": 36, "magnetic_order": "none"}, "notes_on_the_results": {"notes": ["Within 1.5 eV of the Fermi level the density of states, per eV and atom and averaged over about 0.1 eV, is highest (0.37) at −0.60 eV. Within 1.5 eV of the Fermi level it is lowest (0.26) at +0.10 eV.", "The remaining notes are on the crystal's structure and ground state.", "The crystal's relaxation began in space group C2/m with 11 atoms in the primitive cell, and ended within 0.03 Å of the higher symmetry of space group Immm."]}, "run_times": {"this_property": ["Our DFT code, r²SCAN single point with density of states (11 atoms, 225 k-points, 1,700-point k-mesh for the density of states): 57 s on 16 vCPUs (AMD EPYC)."]}}